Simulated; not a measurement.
{"material": "amorphous Si₆₀H₃₀C₁₀ at 1.992 g/cm³", "nominal_atomic_percent": {"C": 10.0, "H": 30.0, "Si": 60.0}, "how_its_cells_were_made": "Learned potentials (NEPs) cooled 6 melts of about 127 atoms (starting temperature 2600 to 2900 K) at 5.8 to 25 K/ps, at the stated density. Of several coolings of each, the amorphous one of lowest energy was annealed by the learned potential PET-MAD. The amorphous ones were 6 from NEP89. VASP, in r²SCAN+rVV10 without spin, then relaxed each glass's atoms at 0 K. Springs hindered gas molecules from forming while it was hot. The density is an input. So fast a quench leaves far more dangling bonds than a real film has, and the composition may really crystallise or unmix.", "caution": "Some of these results are doubtful; see the notes after them.", "remarks": ["Some of these results are doubtful; see the notes after them."], "cell": "Number 4 of 6. One cell's values scatter about the glass's.", "atoms_in_the_cell": {"C": 13, "H": 38, "Si": 76}, "structure": {"method": "A learned potential's quench, last relaxed in r²SCAN+rVV10 by our DFT code.", "cubic_cell_side_angstrom": 12.475, "positions_angstrom": {"C": [[8.13, 11.45, 11.11], [2.96, 2.51, 4.11], [6.83, 7.37, 10.48], [4.22, 2.88, 4.91], [0.64, 4.41, 10.74], [3.49, 8.67, 9.73], [7.8, 10.36, 8.36], [1.14, 5.8, 10.29], [9.95, 0.99, 9.65], [10.54, 12.06, 9.41], [6.81, 8.81, 11.04], [1.53, 1.82, 8.07], [4.27, 4.71, 9.85]], "H": [[3.69, 5.48, 7.24], [1.51, 7.81, 7.52], [1.38, 2.88, 8.25], [3.77, 3.12, 7.69], [10.26, 1.61, 12.29], [3.9, 8.48, 10.72], [2.72, 7.47, 0.13], [4.49, 0.3, 7.62], [5.62, 11.11, 9.9], [8.22, 11.38, 8.32], [1.57, 0.61, 10.72], [7.72, 3.7, 1.84], [3.03, 7.77, 9.34], [2.74, 9.46, 9.81], [5.93, 7.15, 9.88], [1.72, 11.68, 8.13], [1.48, 5.75, 9.25], [5.31, 1.66, 8.99], [3.34, 4.29, 10.22], [1.3, 4.75, 7.28], [4.16, 11.22, 11.57], [4.28, 9.0, 9.06], [2.08, 2.66, 4.77], [4.49, 1.71, 10.8], [5.92, 8.95, 11.68], [1.82, 1.69, 7.02], [2.0, 6.13, 10.88], [2.33, 1.44, 8.7], [11.64, 12.06, 9.46], [4.3, 2.25, 5.81], [0.49, 10.31, 11.49], [0.88, 3.69, 9.94], [5.09, 4.2, 10.36], [4.3, 5.77, 10.12], [0.61, 1.27, 8.26], [0.19, 8.35, 9.78], [4.14, 3.91, 5.26], [10.29, 11.71, 8.4]], "Si": [[10.95, 1.88, 10.97], [10.38, 6.46, 1.38], [4.8, 7.12, 2.45], [7.36, 6.69, 7.08], [3.63, 3.54, 0.58], [0.6, 6.21, 4.43], [12.27, 7.1, 10.48], [1.13, 12.01, 4.96], [11.6, 10.91, 1.68], [0.12, 4.92, 6.39], [9.44, 11.38, 2.42], [11.21, 4.18, 10.85], [9.25, 6.08, 5.76], [11.69, 0.92, 4.89], [7.25, 11.47, 0.34], [1.34, 3.51, 12.26], [0.55, 10.22, 3.48], [7.93, 1.35, 6.86], [9.89, 10.66, 10.64], [7.51, 3.26, 5.63], [7.81, 12.02, 5.46], [2.71, 11.91, 1.71], [10.37, 6.0, 9.55], [4.53, 11.52, 6.8], [8.03, 3.6, 9.11], [11.14, 2.93, 6.21], [6.28, 8.43, 5.73], [5.13, 5.38, 0.84], [6.98, 6.53, 3.18], [8.3, 7.17, 9.24], [0.84, 9.0, 6.9], [4.41, 4.42, 8.01], [2.13, 10.98, 6.88], [4.7, 11.82, 0.35], [4.5, 9.53, 4.03], [6.94, 10.43, 10.03], [8.34, 7.93, 4.66], [8.08, 0.81, 1.79], [6.66, 4.53, 7.41], [12.07, 7.67, 0.25], [2.6, 6.13, 3.03], [0.41, 3.75, 2.0], [11.65, 9.9, 12.1], [9.26, 9.24, 8.87], [7.74, 9.67, 1.86], [11.89, 1.75, 2.66], [9.62, 3.95, 4.63], [12.43, 8.43, 4.79], [10.98, 6.39, 7.3], [9.7, 2.2, 8.13], [4.91, 1.67, 12.24], [2.62, 3.72, 2.68], [6.51, 4.33, 2.47], [6.78, 1.59, 8.84], [9.73, 2.69, 2.3], [9.99, 4.35, 0.39], [6.93, 6.13, 11.95], [6.59, 0.5, 3.66], [11.41, 5.25, 3.11], [5.27, 9.41, 1.88], [10.99, 8.79, 7.3], [10.26, 9.3, 5.11], [8.04, 4.12, 11.48], [4.67, 11.86, 4.48], [9.97, 11.63, 4.7], [1.81, 7.67, 1.3], [0.65, 1.31, 11.67], [5.91, 2.72, 4.07], [8.18, 7.24, 1.29], [8.42, 8.96, 12.08], [0.49, 0.23, 1.22], [2.85, 0.6, 3.75], [7.26, 2.04, 12.25], [6.67, 10.42, 6.84], [2.58, 9.65, 2.5], [8.16, 0.74, 10.47]]}}, "density": {"method": "It's an input.", "g_per_cm3": 1.99}, "pressure": {"method": "The static pressure at that density, in r²SCAN+rVV10 by our DFT code.", "known_error": "It was within 1.5 GPa of VASP's in 19 films. It depends on the quench, and isn't a prediction of a deposited film's stress.", "gpa": -0.7}, "thermal_conductivity": {"method": "Calculated by the harmonic theory of Allen and Feldman, in r²SCAN+rVV10 without spin, by our plane-wave PAW DFT code. That relaxed the cell's atoms again at its volume, to 0.003 eV/Å, and found its force constants by perturbation theory, at 500 eV and the k-point (¼, ¼, ¼). They were interpolated to 4×4×4 wavevectors. The long-ranged forces of the Born charges are left out in this cell, where the filled and empty levels at that k-point, which may be a defect's, lie within 0.5 eV, and the levels there are smeared by 0.05 eV. A mode's diffusivity sums its couplings to the others by the heat flux, and we gave that sum's delta function a Gaussian's standard deviation of 1.1 meV, which is four spacings of the lower half of the modes. The modes have Bose–Einstein statistics, and the structure is frozen at every temperature. Anharmonicity, the long free paths of sound waves, any electrons' heat and a film's interfaces are left out.", "known_error": "It failed its check, and can read far too low. For 17 films of silicon nitride, silicon and carbon at room temperature, it gave a median 0.7 of the measured value, and 0.4 to 1.0 for eight in ten. It told them apart no better than one constant does. Hydrogenated silicon came out at a third of the measured value, and a bulk diamond-like carbon at under a tenth. Three carbon films read 0.8 to 1.5 at room temperature, and 0.4 to 0.9 at 100 K.", "at_300_k_w_per_m_k": 0.522, "along_x_y_and_z_at_300_k_w_per_m_k": [0.529, 0.592, 0.445], "by_temperature_w_per_m_k": {"100 K": 0.331, "150 K": 0.422, "200 K": 0.473, "250 K": 0.503, "300 K": 0.522, "400 K": 0.543, "500 K": 0.554, "600 K": 0.56}}, "notes_on_the_results": {"caution": ["Some or all of this glass's cells have partly unmixed, into domains about as wide as a cell. So the values can depend on the cell's size, and needn't be a uniform glass's."], "remarks": ["The cells together hold free molecules, which a real film might lose: 1 C2H6, 1 C3H8, 12 CH4."]}, "run_times": ["r²SCAN+rVV10 relaxation, perturbation theory and Allen–Feldman sums in our DFT code (127 atoms): 2,909 s on 16 vCPUs (AMD EPYC)."]}